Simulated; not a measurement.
{"material": "amorphous Ti₀.₈Y₀.₂O₁.₆₃N₀.₁₈ on 4H-SiC", "family": "amorphous insulators on GaN and silicon carbide", "design": {"channel": "4H-SiC", "host": "Ti", "guest": "Y", "share": 0.2, "nitrogen": 0.1}, "what": "one cell of amorphous Ti₀.₈Y₀.₂O₁.₆₃N₀.₁₈", "formula": "Ti30Y7N7O60", "method": "Quenched from the melt with the learned potential PET-MAD, which also gave the vibrations, and relaxed with its cell in r²SCAN (our DFT code). The gap with vibrations is from one snapshot, so its difference from the gap at rest is noisy. A gap is at Γ. It passes over one filled level for every 20 anions, and up to as many empty ones that are spread over fewer than ten atoms. The optical permittivity is from r²SCAN in VASP.", "check_against_measurements": {"summary": "Barriers for holes were compared with 18 photoemission values from three groups, mostly of simple oxides on GaN. A change of insulator within one group's values was 0.63 eV off, against 1.03 eV for predicting no change, but among the metal oxides alone it was hardly better than predicting no change. Barriers for electrons failed the same check (1.6 eV off, no better than no change), and oxynitrides, the interface's own dipole and the other properties are unchecked.", "properties": {"barrier for holes": {"bar": "missed, with an error in a change of 0.63 eV, where 0.5 was allowed and predicting no change gives 1.03", "least_change_taken_as_resolved": "0.65 eV"}}, "failed": {"barrier for electrons": "an error in a change of 1.63 eV, against a bar of 0.50 and 1.60 for predicting no change"}}, "known_limit": "Against 12 measured cases on GaN and SiC, ten of this method's conduction edges were within about 0.8 eV, as often high as low. MgO's was about 3 eV too low, and that of an oxide of Al and Ti 1.5 eV too high. So a change in the barrier for electrons between insulators was no better than predicting none.", "caveats": ["By our own rule, a cell is partly crystallised if its cations' strongest Bragg peak is over half a perfect crystal's. Glassy ones have 0.15 to 0.4 of it, and some lie between.", "The hybrid's gaps of these glasses can miss those of real films by about 2 eV either way. Silica's is 9.9 eV against a measured 8.9 (Afanas'ev and Stesmans, 2000), and MgO's barriers on GaN are 2.3 eV for holes and 0.1 for electrons, against a measured 1.2 and 2.8 (Supardan and colleagues, 2019)."], "quench_ps": 13.8, "partly_crystallised": false, "gap_ev": {"r2scan": 2.708, "hse06": 3.753, "dielectric_dependent_pbe0": 4.127, "dielectric_dependent_pbe0_with_vibrations": 3.867}, "cations": {"Ti": {"anions_around": 5.333, "median_bond_angstrom": 1.937}, "Y": {"anions_around": 6.714, "median_bond_angstrom": 2.292}}, "largest_force_left_ev_angstrom": 0.038, "structure_from_learned_potential": {"lattice_angstrom": [[11.148, 0.0, 0.0], [0.0, 11.148, 0.0], [0.0, 0.0, 11.148]], "sites_fractional": [["O", 0.2694, 0.7147, 0.9823], ["Ti", 0.9077, 0.8801, 0.6039], ["Ti", 0.3965, 0.5709, 0.9478], ["O", 0.3716, 0.3834, 0.6547], ["Ti", 0.6317, 0.0816, 0.1386], ["O", 0.3521, 0.3236, 0.1905], ["O", 0.9183, 0.2735, 0.5381], ["Ti", 0.8998, 0.6338, 0.4883], ["O", 0.9973, 0.2211, 0.265], ["O", 0.6064, 0.8578, 0.8747], ["Ti", 0.5248, 0.4049, 0.5991], ["O", 0.2135, 0.0973, 0.7117], ["N", 0.3719, 0.6082, 0.7808], ["O", 0.2308, 0.9249, 0.91], ["Y", 0.7826, 0.9624, 0.3778], ["Ti", 0.8099, 0.4007, 0.4464], ["O", 0.2953, 0.563, 0.3243], ["O", 0.1454, 0.6337, 0.7682], ["Ti", 0.5049, 0.9876, 0.5195], ["O", 0.5487, 0.0303, 0.6749], ["O", 0.1636, 0.8629, 0.7008], ["Ti", 0.0542, 0.2553, 0.416], ["O", 0.1974, 0.83, 0.3907], ["O", 0.0168, 0.6527, 0.0021], ["N", 0.0728, 0.4704, 0.171], ["O", 0.4936, 0.4367, 0.9528], ["O", 0.2672, 0.4954, 0.0104], ["O", 0.1245, 0.4086, 0.6596], ["O", 0.5598, 0.5652, 0.6038], ["O", 0.9473, 0.4642, 0.8315], ["Ti", 0.6603, 0.9068, 0.7356], ["Y", 0.0485, 0.123, 0.0981], ["Ti", 0.6426, 0.6681, 0.488], ["O", 0.7158, 0.3776, 0.9043], ["O", 0.0534, 0.9138, 0.1595], ["O", 0.9712, 0.9001, 0.4315], ["O", 0.6358, 0.1178, 0.4662], ["Ti", 0.8674, 0.3415, 0.9087], ["O", 0.8859, 0.2569, 0.7672], ["Ti", 0.3379, 0.3967, 0.331], ["O", 0.7771, 0.9828, 0.5737], ["O", 0.8154, 0.8328, 0.7525], ["O", 0.7431, 0.312, 0.3206], ["O", 0.1532, 0.7094, 0.1959], ["O", 0.5954, 0.7922, 0.6196], ["Ti", 0.9699, 0.3809, 0.6756], ["Ti", 0.1295, 0.9948, 0.8018], ["O", 0.0126, 0.0748, 0.906], ["Y", 0.387, 0.182, 0.7179], ["Ti", 0.2514, 0.767, 0.8194], ["Ti", 0.3069, 0.2236, 0.0583], ["O", 0.5078, 0.6889, 0.3926], ["Ti", 0.5658, 0.3016, 0.9098], ["Y", 0.2515, 0.8769, 0.104], ["N", 0.9588, 0.4332, 0.369], ["Ti", 0.63, 0.782, 0.0184], ["O", 0.4774, 0.3581, 0.4321], ["O", 0.7678, 0.0661, 0.217], ["Ti", 0.533, 0.8128, 0.2632], ["Y", 0.7404, 0.1724, 0.6469], ["N", 0.7477, 0.559, 0.4197], ["N", 0.7895, 0.71, 0.0142], ["O", 0.5672, 0.2832, 0.7341], ["O", 0.7449, 0.0483, 0.8038], ["Ti", 0.9335, 0.8149, 0.052], ["Ti", 0.9348, 0.3777, 0.1965], ["O", 0.51, 0.6795, 0.009], ["O", 0.0348, 0.6563, 0.394], ["Ti", 0.3273, 0.7129, 0.4062], ["O", 0.7869, 0.7671, 0.4831], ["O", 0.5896, 0.9143, 0.3764], ["Ti", 0.6027, 0.2478, 0.3743], ["Ti", 0.1081, 0.507, 0.3289], ["O", 0.9966, 0.8436, 0.8955], ["Ti", 0.0539, 0.8075, 0.3078], ["Ti", 0.4373, 0.7164, 0.6515], ["Ti", 0.2514, 0.5328, 0.6805], ["O", 0.3928, 0.8568, 0.5142], ["O", 0.8853, 0.5024, 0.5988], ["O", 0.6747, 0.3376, 0.5428], ["O", 0.2577, 0.0767, 0.1198], ["Ti", 0.1487, 0.5963, 0.0734], ["O", 0.574, 0.9158, 0.1217], ["O", 0.8143, 0.4806, 0.1476], ["Ti", 0.8837, 0.9786, 0.8613], ["O", 0.3769, 0.81, 0.245], ["N", 0.3049, 0.6389, 0.5577], ["O", 0.9647, 0.7211, 0.6178], ["O", 0.4041, 0.2127, 0.9132], ["Ti", 0.7904, 0.6385, 0.1659], ["O", 0.5409, 0.1648, 0.2487], ["O", 0.1187, 0.1188, 0.4555], ["O", 0.9176, 0.2777, 0.0525], ["O", 0.6251, 0.1813, 0.0123], ["Y", 0.2158, 0.973, 0.5364], ["O", 0.836, 0.9448, 0.018], ["O", 0.8993, 0.7546, 0.2227], ["Y", 0.9485, 0.6636, 0.8117], ["O", 0.1645, 0.2588, 0.0159], ["O", 0.6442, 0.7073, 0.1986], ["O", 0.9782, 0.9926, 0.6972], ["O", 0.3896, 0.831, 0.7524], ["O", 0.3853, 0.0918, 0.5215], ["N", 0.1896, 0.3624, 0.391]]}, "structure_after_r2scan": {"lattice_angstrom": [[11.331, 0.068, 0.102], [0.068, 10.916, -0.185], [0.102, -0.185, 11.097]], "sites_fractional": [["O", 0.2646, 0.714, 0.9796], ["Ti", 0.9086, 0.8808, 0.5989], ["Ti", 0.3883, 0.5728, 0.9463], ["O", 0.3716, 0.3781, 0.6525], ["Ti", 0.6377, 0.081, 0.136], ["O", 0.3531, 0.3278, 0.1905], ["O", 0.9149, 0.2701, 0.5407], ["Ti", 0.8988, 0.6227, 0.4883], ["O", 0.0028, 0.2215, 0.2683], ["O", 0.6038, 0.8539, 0.8709], ["Ti", 0.5239, 0.4061, 0.6008], ["O", 0.2181, 0.1014, 0.7158], ["N", 0.3677, 0.6037, 0.7788], ["O", 0.2174, 0.9279, 0.9145], ["Y", 0.7834, 0.951, 0.372], ["Ti", 0.8117, 0.3894, 0.4516], ["O", 0.2905, 0.5635, 0.321], ["O", 0.1432, 0.6336, 0.7688], ["Ti", 0.5131, 0.98, 0.5247], ["O", 0.5531, 0.0352, 0.6786], ["O", 0.1646, 0.8654, 0.6976], ["Ti", 0.0576, 0.259, 0.4203], ["O", 0.1958, 0.8312, 0.3883], ["O", 0.0112, 0.6585, 0.0036], ["N", 0.0687, 0.4669, 0.1702], ["O", 0.4899, 0.4384, 0.9597], ["O", 0.2615, 0.4908, 0.0023], ["O", 0.1197, 0.4048, 0.6553], ["O", 0.5566, 0.5705, 0.605], ["O", 0.952, 0.4604, 0.8428], ["Ti", 0.6643, 0.9078, 0.7361], ["Y", 0.0581, 0.1256, 0.0954], ["Ti", 0.6428, 0.6725, 0.4833], ["O", 0.7152, 0.3884, 0.9111], ["O", 0.0569, 0.9152, 0.1537], ["O", 0.9703, 0.9074, 0.4287], ["O", 0.6291, 0.1116, 0.4639], ["Ti", 0.8636, 0.3429, 0.9168], ["O", 0.8777, 0.2563, 0.7714], ["Ti", 0.3383, 0.398, 0.3354], ["O", 0.7762, 0.9835, 0.5709], ["O", 0.815, 0.8333, 0.7474], ["O", 0.75, 0.3077, 0.3209], ["O", 0.1517, 0.703, 0.1943], ["O", 0.5888, 0.8019, 0.6131], ["Ti", 0.9683, 0.3779, 0.6822], ["Ti", 0.128, 0.001, 0.8005], ["O", 0.0104, 0.0842, 0.9033], ["Y", 0.3927, 0.1807, 0.7235], ["Ti", 0.2454, 0.7686, 0.8169], ["Ti", 0.3128, 0.2206, 0.059], ["O", 0.5059, 0.6751, 0.3853], ["Ti", 0.5706, 0.3052, 0.9149], ["Y", 0.2539, 0.8743, 0.1072], ["N", 0.9577, 0.4433, 0.3791], ["Ti", 0.6253, 0.7792, 0.0129], ["O", 0.4798, 0.3567, 0.4314], ["O", 0.7644, 0.0682, 0.2234], ["Ti", 0.5336, 0.7998, 0.2608], ["Y", 0.7364, 0.1731, 0.6489], ["N", 0.7443, 0.5497, 0.4376], ["N", 0.7883, 0.7146, 0.0022], ["O", 0.5672, 0.2897, 0.7385], ["O", 0.7423, 0.0507, 0.806], ["Ti", 0.9343, 0.8272, 0.0487], ["Ti", 0.9314, 0.3764, 0.2011], ["O", 0.4992, 0.6845, 0.0137], ["O", 0.0274, 0.6636, 0.3874], ["Ti", 0.3291, 0.7153, 0.4054], ["O", 0.7915, 0.7633, 0.4807], ["O", 0.5952, 0.8949, 0.3804], ["Ti", 0.6061, 0.2442, 0.3729], ["Ti", 0.109, 0.5141, 0.3247], ["O", 0.9918, 0.8469, 0.8893], ["Ti", 0.0524, 0.8116, 0.3075], ["Ti", 0.434, 0.713, 0.6498], ["Ti", 0.2503, 0.5275, 0.677], ["O", 0.3916, 0.8485, 0.5129], ["O", 0.8845, 0.5052, 0.6174], ["O", 0.6721, 0.3347, 0.543], ["O", 0.2633, 0.0766, 0.1252], ["Ti", 0.1408, 0.5914, 0.0672], ["O", 0.5795, 0.9121, 0.124], ["O", 0.8195, 0.4815, 0.144], ["Ti", 0.8846, 0.9862, 0.8578], ["O", 0.3785, 0.8083, 0.2468], ["N", 0.3051, 0.6336, 0.557], ["O", 0.969, 0.7224, 0.6116], ["O", 0.416, 0.2056, 0.9195], ["Ti", 0.7972, 0.6449, 0.151], ["O", 0.5409, 0.1667, 0.2446], ["O", 0.1257, 0.1237, 0.4597], ["O", 0.9193, 0.2744, 0.0564], ["O", 0.6372, 0.185, 0.0139], ["Y", 0.2227, 0.977, 0.5373], ["O", 0.8397, 0.9588, 0.0182], ["O", 0.8924, 0.7711, 0.2194], ["Y", 0.9458, 0.6616, 0.8061], ["O", 0.1743, 0.2538, 0.0092], ["O", 0.6483, 0.6948, 0.193], ["O", 0.9774, 0.9959, 0.6954], ["O", 0.3847, 0.8318, 0.7548], ["O", 0.3913, 0.0847, 0.528], ["N", 0.1884, 0.3673, 0.389]]}, "run_times": ["r²SCAN and HSE06 on the channel's crystal in our DFT code (8 atoms): 8 s on 16 vCPUs (Intel Xeon).", "melt, quench and vibrations of the glass with PET-MAD, 6 runs (104 atoms): 1,960 to 2,512 s each on 4 vCPUs (AMD EPYC).", "r²SCAN relaxation of the glass in our DFT code, 6 runs (104 atoms): 264 to 847 s each on 16 vCPUs (Intel Xeon).", "levels of the glass in our DFT code, once with HSE06 and twice with dielectric-dependent PBE0, 6 runs (104 atoms): 392 to 1,032 s each on 16 vCPUs (Intel Xeon).", "melt and quench of the insulator on the channel with PET-MAD, 10 runs (278 atoms): 1,164 to 3,029 s each on 16 vCPUs (AMD EPYC).", "r²SCAN relaxation of the stack in our DFT code, 10 runs (374 atoms): 220 to 716 s each on 16 vCPUs (Intel Xeon)."]}